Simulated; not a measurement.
{"formula": "TiBe12", "space_group": "I4/mmm", "property": "orbital make-up of the electronic states", "method": {"name": "r²SCAN, with Löwdin's projections of the states", "program": "our DFT code", "known_error": "In our tests on 61 crystals, our DFT code and VASP agreed within 0.05 eV on a centre and 1 point on a share nine times in ten, but another choice of orbitals often changes a share by 10 to 60% of itself, and typically moves a centre by 0.1 eV, or by 0.3 for an early metal's d and 0.7 for a metal's p."}, "notes": ["Our DFT code projects the states on free atoms' orbitals, made orthogonal by Löwdin's method, and our own script averages over energy, so counts and shares are approximate.", "A shell's centre is the mean energy of the middle 80% of its filled states, over all its element's atoms, and its marks are the means around their 10% and 90% points. Its count includes its share of the bonds, so a formally empty shell has one too.", "Energies are from the Fermi level, and states are counted down to −17 eV. A shell may have gaps between its marks, so its centre is a mean and needn't be a level. Weight in a distant band can pull a mark far out, and the centre too.", "Densities of states are of both spins, and are converged to about 5%, except beside narrow peaks and in dips. Those at the Fermi level are averaged over about 0.1 eV, so beside a steep edge they take in its tail."], "caution": "Some of these results are doubtful; see the notes after them.", "values": {"filled_shells": {"Ti 3d": {"electrons_per_atom": 2.8, "centre_eV": -1.78, "lower_mark_eV": -4.6, "upper_mark_eV": -0.3}}, "states_at_the_fermi_level_per_eV_per_atom": 0.22, "mean_states_per_eV_per_atom_in_ranges_from_the_fermi_level": {"−1.5 to 0 eV": 0.23, "−0.3 to 0 eV": 0.23, "0 to 0.3 eV": 0.19, "0 to 1.5 eV": 0.19}, "shares_at_the_fermi_level_percent": {"Ti 3d": 32, "the rest": 68}, "states_at_the_fermi_level_per_eV_per_atom_of_its_element": {"Ti 3d": 0.9}}, "structure": {"cell": {"a": 7.321, "c": 4.151}, "sites": [["Ti", "2a", 0, 0, 0], ["Be", "8f", 0.25, 0.25, 0.25], ["Be", "8i", 0.3512, 0, 0], ["Be", "8j", 0.2829, 0.5, 0]], "relaxed_in": "r²SCAN", "starting_structure": "a calculated one from the Materials Project"}, "ground_state": {"method": "r²SCAN", "program": "our DFT code", "energy_above_hull_meV_per_atom": 0, "magnetic_order": "none"}, "notes_on_the_results": {"notes": ["Within 1.5 eV of the Fermi level the density of states, per eV and atom and averaged over about 0.1 eV, is highest (0.41) at −1.40 eV. Within 1.5 eV of the Fermi level it is lowest (0.085) at +1.00 eV.", "The rest of the states lies in shells that aren't named, such as most elements' outer s, or in no orbital, as between the atoms. At the Fermi level it is so large that the named shells are a poor description. Most metals' empty p shells aren't projected on, so their neighbours' counts and shares take in part of that weight."]}, "run_times": {"this_property": ["Our DFT code, r²SCAN single point with density of states (13 atoms, 10×10×10 k-mesh, 18×18×18 k-mesh for the density of states): 12 s on 16 vCPUs (AMD EPYC)."]}}